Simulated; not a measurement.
{"series": "recombinative desorption, as the crystal changes (reaction: Br* + H* → HBr(g); face: (110); cover of the other sites: H; site: two top atoms that face each other across a trough)", "what_changes": "the crystal", "about": "These values are gathered from the members' own records, and the series may have further members that aren't given here. A pair of members is compared in the methods that have both. The methods disagree on it if two put it in opposite orders, each by more than any stated margin, and it's otherwise too close to tell if one is within that margin. Signs are counted likewise. A percentage is null where the mean size is within the margin. Agreement between methods doesn't show that they're right.", "quantities": [{"quantity": "the largest rise on the whole way from the reactants to the products, any desorption included, in eV", "methods_and_checks": ["Plane-wave PAW DFT on slabs in the DFT code, with no zero-point terms. A learned potential proposed the structures, r²SCAN+rVV10 converged them, and any other method is a single point on those. This sort of step missed our check against measurements. Against 6 measured barriers to the desorption of H₂ from Si, Ge and diamond, and of HCl and HBr from Ge, with zero-point terms added and the lowest of our mechanisms for each, r²SCAN+rVV10 was off by 0.33 eV on average (15% of their mean size), and too high in 4. On the same structures the error was 0.34 eV (15%) in HSE06-D3(BJ), 0.43 eV (19%) in rev-vdW-DF2, 0.49 eV (21%) in RPBE. Of 8 differences over 0.3 eV between those cases, r²SCAN+rVV10 had the right sign in 8, and was off by 0.63 eV (39%) on average. Most of the references rest on desorption peaks with an assumed prefactor, and are uncertain by about 15%. The largest misses, on diamond, are each for one mechanism. RPBE has no dispersion term, so can put a state that dispersion binds, as it does a large adsorbed molecule, far too high. The methods' agreement is therefore also counted without it."], "members": [{"member": "Ge, at two top atoms that face each other across a trough (Ge–Br and Ge–H)", "note": "No saddle was found.", "r²SCAN+rVV10": 2.56, "HSE06-D3(BJ)": 2.68, "rev-vdW-DF2": 2.33, "RPBE": 1.93}, {"member": "Si, at two top atoms that face each other across a trough (Si–Br and Si–H)", "note": "No saddle was found.", "r²SCAN+rVV10": 3.17, "HSE06-D3(BJ)": 3.24, "rev-vdW-DF2": 3.11, "RPBE": 2.62}], "agreement": {"margin": 0.03, "all methods but RPBE": {"on_each_member's_sign": {"agree": 2, "disagree": 0}, "on_each_pair's_order": {"agree": 1, "disagree": 0}}, "all methods": {"on_each_member's_sign": {"agree": 2, "disagree": 0}, "on_each_pair's_order": {"agree": 1, "disagree": 0}}, "HSE06-D3(BJ) against r²SCAN+rVV10": {"on_each_member's_sign": {"agree": 2, "disagree": 0}, "on_each_pair's_order": {"agree": 1, "disagree": 0}, "mean_difference": 0.095, "mean_absolute_difference_as_percent_of_the_mean_size": 3.3, "mean_absolute_difference_in_changes_between_members_as_percent_of_their_mean_size": 8.2}, "rev-vdW-DF2 against r²SCAN+rVV10": {"on_each_member's_sign": {"agree": 2, "disagree": 0}, "on_each_pair's_order": {"agree": 1, "disagree": 0}, "mean_difference": -0.145, "mean_absolute_difference_as_percent_of_the_mean_size": 5.1, "mean_absolute_difference_in_changes_between_members_as_percent_of_their_mean_size": 27.9}, "RPBE against r²SCAN+rVV10": {"on_each_member's_sign": {"agree": 2, "disagree": 0}, "on_each_pair's_order": {"agree": 1, "disagree": 0}, "mean_difference": -0.59, "mean_absolute_difference_as_percent_of_the_mean_size": 20.6, "mean_absolute_difference_in_changes_between_members_as_percent_of_their_mean_size": 13.1}}}, {"quantity": "the reaction energy, in eV", "methods_and_checks": ["Plane-wave PAW DFT on slabs in the DFT code, with no zero-point terms. A learned potential proposed the structures, r²SCAN+rVV10 converged them, and any other method is a single point on those. This sort of step missed our check against measurements. Against 6 measured barriers to the desorption of H₂ from Si, Ge and diamond, and of HCl and HBr from Ge, with zero-point terms added and the lowest of our mechanisms for each, r²SCAN+rVV10 was off by 0.33 eV on average (15% of their mean size), and too high in 4. On the same structures the error was 0.34 eV (15%) in HSE06-D3(BJ), 0.43 eV (19%) in rev-vdW-DF2, 0.49 eV (21%) in RPBE. Of 8 differences over 0.3 eV between those cases, r²SCAN+rVV10 had the right sign in 8, and was off by 0.63 eV (39%) on average. Most of the references rest on desorption peaks with an assumed prefactor, and are uncertain by about 15%. The largest misses, on diamond, are each for one mechanism. RPBE has no dispersion term, so can put a state that dispersion binds, as it does a large adsorbed molecule, far too high. The methods' agreement is therefore also counted without it."], "members": [{"member": "Ge, at two top atoms that face each other across a trough (Ge–Br and Ge–H)", "r²SCAN+rVV10": 2.56, "HSE06-D3(BJ)": 2.68, "rev-vdW-DF2": 2.33, "RPBE": 1.89}, {"member": "Si, at two top atoms that face each other across a trough (Si–Br and Si–H)", "r²SCAN+rVV10": 3.17, "HSE06-D3(BJ)": 3.24, "rev-vdW-DF2": 3.11, "RPBE": 2.62}], "agreement": {"margin": 0.03, "all methods but RPBE": {"on_each_member's_sign": {"agree": 2, "disagree": 0}, "on_each_pair's_order": {"agree": 1, "disagree": 0}}, "all methods": {"on_each_member's_sign": {"agree": 2, "disagree": 0}, "on_each_pair's_order": {"agree": 1, "disagree": 0}}, "HSE06-D3(BJ) against r²SCAN+rVV10": {"on_each_member's_sign": {"agree": 2, "disagree": 0}, "on_each_pair's_order": {"agree": 1, "disagree": 0}, "mean_difference": 0.095, "mean_absolute_difference_as_percent_of_the_mean_size": 3.3, "mean_absolute_difference_in_changes_between_members_as_percent_of_their_mean_size": 8.2}, "rev-vdW-DF2 against r²SCAN+rVV10": {"on_each_member's_sign": {"agree": 2, "disagree": 0}, "on_each_pair's_order": {"agree": 1, "disagree": 0}, "mean_difference": -0.145, "mean_absolute_difference_as_percent_of_the_mean_size": 5.1, "mean_absolute_difference_in_changes_between_members_as_percent_of_their_mean_size": 27.9}, "RPBE against r²SCAN+rVV10": {"on_each_member's_sign": {"agree": 2, "disagree": 0}, "on_each_pair's_order": {"agree": 1, "disagree": 0}, "mean_difference": -0.61, "mean_absolute_difference_as_percent_of_the_mean_size": 21.3, "mean_absolute_difference_in_changes_between_members_as_percent_of_their_mean_size": 19.7}}}]}